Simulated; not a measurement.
{"formula": "SnBiAs2", "space_group": "R3m", "property": "electric field gradients and quadrupole couplings", "method": {"name": "r²SCAN+rVV10", "program": "dft", "known_error": "In our tests on 74 crystals, 83 quadrupole couplings of various elements lay typically 10% from the measured ones, and within 25% four times in five, though small ones can be far off."}, "notes": ["The gradients are for atoms at rest. Vzz is the tensor's principal value of largest size. A coupling is the size of eQVzz/h, for the isotope's tabulated quadrupole moment Q (Stone, IAEA, INDC(NDS)-0833, 2021, and for Bi arXiv:2503.19488). A site's number counts its element's sites in the structure's order. The gradients are calculated with harder PAW data than usual, which can change the gradients at elements other than Bi by about a tenth.", "Spin–orbit coupling is left out, which can move the gradients at and beside Sn and Bi. In our tests it moved some heavy elements' by next to nothing, and Bi's in Bi₂Se₃ by over half."], "caution": "Some of these results are doubtful; see the notes after them.", "values": {"sites": {"Sn": {"Vzz_1e21_V_per_m2": null}, "Bi": {"Vzz_1e21_V_per_m2": 4.02, "asymmetry": 0.0, "Vzz_axis": "along c", "isotope": "209Bi", "quadrupole_coupling_size_MHz": 41.1, "highest_NQR_line_MHz": 6.84}, "As1": {"Vzz_1e21_V_per_m2": 5.15, "asymmetry": 0.0, "isotope": "75As", "quadrupole_coupling_size_MHz": 38.8, "highest_NQR_line_MHz": 19.4}, "As2": {"Vzz_1e21_V_per_m2": 3.13, "asymmetry": 0.0, "isotope": "75As", "quadrupole_coupling_size_MHz": 23.5, "highest_NQR_line_MHz": 11.8}}}, "structure": {"cell": {"a": 4.009, "c": 23.02}, "sites": [["Sn", "3a", 0, 0, 0], ["Bi", "3a", 0, 0, 0.167], ["As", "3a", 0, 0, 0.5693], ["As", "3a", 0, 0, 0.7288]], "relaxed_in": "r²SCAN+rVV10", "starting_structure": "a calculated one from the Alexandria database"}, "ground_state": {"method": "r²SCAN+rVV10", "program": "dft", "energy_above_hull_meV_per_atom": 117, "magnetic_order": "none"}, "notes_on_the_results": {"notes": ["In 10²¹ V/m², Vzz comes out as +0.21 (asymmetry 0.00) at Sn. That isn't given as a value, since it changes much with the k-points.", "By Löwdin's projections, Bi's p orbital along the axis of Vzz holds 0.91 electrons, and the two across it 0.91 each on average. These counts move charge from anions to cations, so they compare only between sites with like neighbours, and to about 0.03 electron. In our tests an imbalance of under 0.2 electron followed the gradient poorly.", "At As1 and As2, a coarser mesh of k-points may change the gradient by up to a quarter, or by 0.04 × 10²¹ V/m² where it is small."]}, "run_times": {"this_property": ["r²SCAN+rVV10 single point with electric field gradients, 2 runs (4 atoms, 800 eV cutoff): 38 s (4,000 k-points) and 1.7 min (10,800 k-points) on 16 vCPUs (Intel Xeon).", "r²SCAN+rVV10 single point (4 atoms, 2,646 k-points): 22 s on 16 vCPUs (Intel Xeon).", "Together these used 43 vCPU-minutes."]}}